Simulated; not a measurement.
{"formula": "BaAg2MgV2O8", "space_group": "P-3", "property": "point defect", "of": {"defect": "interstitial H"}, "method": {"name": "HSE06 supercell at one k-point, with the atoms held where r²SCAN left them after a search in PBEsol, and corrected for its size", "program": "VASP 6.6.1, with our DFT code for the band gap and the permittivities, and pydefect 0.10.1 for the correction"}, "notes": ["Charges from +1 to −1 were calculated, in a supercell of 84 atoms whose images lie 9.5 Å apart. There, at one mean-value k-point, away from Γ, VASP relaxed twelve defect structures with PBEsol, and then, with r²SCAN, the best at each charge that the defect held. A relaxation stops, often at its first step in the second functional, once it is predicted to gain under 4 meV more in the first or 8 meV in the second, and that gain is counted. One that runs out of steps may have up to 50 meV left. The size correction (after Kumagai and Oba) uses a static permittivity of 10.4 to 16.7 by axis.", "Only its likeliest places were calculated, so a lower one may have been missed. Only the nearest neighbours are listed, so longer bonds may be left out.", "In such a compound of V, HSE06's gap may be too wide as well as too narrow, and the levels' depths err with it.", "The remaining notes are on the crystal's structure and ground state.", "r²SCAN puts Cu's and Ag's filled d levels too high, so such a compound's gap is typically 0.8 to 1.5 eV too narrow, and can close."], "caution": "Some of these results are doubtful; see the notes after them.", "structure": {"cell": {"a": 5.509, "c": 7.215}, "sites": [["Ag", "2d", "1/3", "2/3", 0.3175], ["Ba", "1a", 0, 0, 0], ["Mg", "1b", 0, 0, 0.5], ["V", "2d", "1/3", "2/3", 0.7489], ["O", "2d", "1/3", "2/3", 0.9815], ["O", "6g", 0.0897, 0.3331, 0.6757]], "relaxed_in": "r²SCAN", "starting_structure": "a calculated one from the Materials Cloud three-dimensional crystals database, as copied in the data set Massive Atomic Diversity"}, "values": {"host_band_gap_eV": 4.42, "stable_charges": [1, 0], "transition_levels": [{"charges": "+1/0", "above_valence_band_eV": 2.58, "below_conduction_band_eV": 1.84}]}, "ground_state": {"method": "r²SCAN", "program": "our DFT code", "energy_above_hull_meV_per_atom": 0, "magnetic_order": "none"}, "notes_on_the_results": {"notes": ["VASP then ran HSE06 on three of the defect's structures and on the perfect cell, with the atoms held. Those are the states that were stable in r²SCAN or might become so, and the hybrid hasn't tested any other charge. The valence-band top is the perfect cell's highest level, moved by r²SCAN's step from its k-point to the true top, and the gap of 4.4 eV is HSE06's by our DFT code.", "As the Fermi level rises through the gap, the defect's charge goes from +1 to 0. (+1/0) lies 2.58 eV above the valence-band top and 1.84 eV below the conduction-band bottom. No negative state was found to be stable in the gap (though the crossing (0/−1) lies only 0.04 eV inside the conduction band).", "Counting from the valence-band top, the study from r²SCAN's energies, in the same gap, has (+1/0) at 2.95 eV; (0/−1) at 3.84 eV.", "At a charge of +1, it has 1 O at 1.08 Å. At a charge of 0, with one unpaired electron and 92% of the atoms' spin on one V, it has 1 O at 1.02 Å.", "At a charge of 0, HSE06 leaves a force of 0.7 eV/Å, net of any in the perfect cell, on an atom, so that state might gain up to some tenths of an eV by relaxing."], "on_the_method": {"known_error": "This sort of defect wasn't checked systematically, but donors' levels deeper than 0.1 eV were 0.3 eV from measured ones on average, and anion vacancies' 0.5 eV."}}, "run_times": {"this_property": ["Our DFT code, r²SCAN single point (14 atoms, 4×4×4 k-mesh): 8 s on 4 vCPUs (AMD EPYC).", "Our DFT code, HSE06 single point with band energies (14 atoms, 24 k-points, bands at 2 k-points): 29 s on 16 vCPUs (AMD EPYC).", "Our DFT code, r²SCAN single point with band energies (14 atoms, 108 k-points, bands at 4 k-points): 10 s on 4 vCPUs (AMD EPYC).", "Our DFT code, r²SCAN DFPT Γ-point phonons, permittivity and Born charges with their ground state (14 atoms, 4×4×4 k-mesh, further k-points of its own for the field's response): 22 s on 16 vCPUs (AMD EPYC).", "Our DFT code, r²SCAN DFPT Γ-point phonons with their ground state (14 atoms, 192 k-points): 46 s on 16 vCPUs (AMD EPYC).", "pydefect, finite-size charge corrections, 14 runs: 2 to 3 s each on 4 vCPUs, summing to 35 s.", "Its runs, timed or not, include those on the perfect crystal, and the semilocal search for the defect's structures."]}}